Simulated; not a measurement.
{"formula": "Nb2Pd9Zn", "space_group": "P4/mmm", "property": "optical response and colour of a metal", "method": {"name": "r²SCAN", "program": "dft", "known_error": "In our tests on 21 metals, its reflectance near 633 nm missed the measured one by 4 percentage points in the median, but by 19 to 28 in copper, TiN and AuAl₂, and in an earlier test by 38 in VN."}, "notes": ["The spectrum is that of independent particles, without local fields or spin–orbit coupling. The free electrons' damping isn't calculated, but taken as 0.1 eV. The transitions between bands are smeared by 0.1 eV, and their lifetimes, which would smooth peaks and dips, are left out.", "A reflectance is a flat surface's at normal incidence, and the colour is that of its mirror reflection in daylight. They and ε are means over polarisations. The film is free-standing and has that mean ε, and the sunlight is AM1.5G. The sphere is far smaller than the wavelength, and a value for a range is a mean over photon energy. The dip is the lowest clear local minimum from 390 to 750 nm, and its place is only rough.", "The lowest plasmon is taken as the first energy at which ε₁ rises through zero with an ε₂ under 2, or under 5 if that zero is sharp. The strongest peak of energy loss can lie far higher. Over 8 eV ε₁ often grazes zero, so the plasmon can be many eV wide, and another zero could have counted. Its energy hasn't been tested against measurement."], "values": {"unscreened_plasma_energy_of_free_electrons_eV": 2.19, "least_unscreened_plasma_energy_over_polarisations_eV": 1.8, "polarisation_of_plasmon_and_onset": "across c", "lowest_plasmon_eV": 9.07, "interband_onset_eV": null, "reflectance_percent": {"450 nm": 59, "550 nm": 63, "633 nm": 64, "650 nm": 64}, "permittivity_at_633_nm": {"ε1": 5.9, "ε2": 43}, "dip_in_reflectance": {"wavelength_nm": 440, "reflectance_percent": 59}, "interband_ε2": {"0.5 eV": 31, "0.75 eV": 32, "1 eV": 40, "1.25 eV": 49, "1.5 eV": 43, "2 eV": 43, "3 eV": 26, "5 eV": 6.8}, "colour_CIELAB": {"L*": 84, "a*": 1, "b*": 3, "C*": 3}, "sunlight_absorbed_by_an_opaque_piece_percent": 38, "daylight_through_a_10_nm_film_percent": 11, "width_of_hyperbolic_range_eV": 0.0, "absorption_of_a_small_sphere_in_water_um2_per_um3": {"400 to 700 nm": 8.6, "700 to 1350 nm": 2.3}, "mean_interband_ε2_from_800_to_2500_nm": 40}, "structure": {"cell": {"a": 3.92, "c": 11.748}, "sites": [["Nb", "2g", 0, 0, 0.3245], ["Pd", "1c", 0.5, 0.5, 0], ["Pd", "2e", 0, 0.5, 0.5], ["Pd", "2h", 0.5, 0.5, 0.3356], ["Pd", "4i", 0, 0.5, 0.1683], ["Zn", "1a", 0, 0, 0]], "relaxed_in": "r²SCAN", "starting_structure": "a calculated one from the Alexandria database"}, "ground_state": {"method": "r²SCAN", "program": "dft", "energy_above_hull_meV_per_atom": 16, "magnetic_order": "none"}, "notes_on_the_results": {"notes": ["The free electrons' plasma energy is 2.19 eV (2.4 across c and 1.8 along c). The plasmon is given for light polarised across c, where the crystal conducts best. That polarisation's ε₁ first rises through zero at 0.28 eV, but with an ε₂ of 50 that is too damped to count as a plasmon. The lowest zero that is sharp, or has little loss, is the plasmon at 9.07 eV.", "Up to 8 eV, the mean ε₂ of the transitions between bands has a local peak of 50 at 1.3 eV. For light polarised across c, the ε₂ of the transitions between bands is already over 1 at 0.3 eV, the lowest energy that is looked at, so no onset is given. A clear window, in which it stays under 1 just above the plasmon, is looked for only where the plasmon lies under 5 eV.", "At 633 nm, depending on the polarisation, it reflects 65% across c and 62% along c, a contrast of 3 points.", "The absorption of a small sphere of it in water has no strong, clear peak between 0.5 and 5 eV, but rises to 76 μm² per μm³ by 5 eV. The sphere's plasmon needs ε₁ near −3.5 and a small ε₂.", "From 1.97 eV to 2.13 eV, ε₁ is negative for one polarisation and positive for another, and that is the widest of several such stretches. But to count as hyperbolic it has to be larger in size than ε₂ in both, and no such range is 0.05 eV wide. Within that stretch it comes nearest at 2.08 eV, where ε is −4.2 + 39i across c and 6.0 + 49i along c."]}, "run_times": {"this_property": ["r²SCAN single point with independent-particle optics (12 atoms, 324 k-points, 162-point k-mesh for the optics, 212 bands, k·p interpolation between the k-points): 4.1 min on 4 vCPUs (AMD EPYC)."]}}